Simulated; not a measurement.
{"series": "the reactions of one O vacancy (at O121, a vacancy of O) in a stack of Si₄O₅N₂ on Si(001), by the reagent", "what_changes": "the reagent", "about": "These values are gathered from the members' own records, and the series may have further members that aren't given here. A pair of members is compared in the methods that have both. The methods disagree on it if two put it in opposite orders, each by more than any stated margin, and it's otherwise too close to tell if one is within that margin. Signs are counted likewise. A percentage is null where the mean size is within the margin. Agreement between methods doesn't show that they're right.", "quantities": [{"quantity": "the barrier from the start, in eV", "methods_and_checks": [{"for": ["H that leaves"], "about": "Plane-wave PAW DFT, with waves that fade out about a cutoff of 510 eV and end at 561, the one k-point (¼, ¼, ¼) and 0.01 eV of Gaussian smearing. A learned potential proposed each route, and r²SCAN and HSE06 each relaxed its ends and its elastic band, unless a member's note says otherwise. The other hybrids are single points on HSE06's path, and the other functionals on r²SCAN's. Each member has its own lowest route, so the partner atoms can differ, as well as what the series changes. A route has a start and an end. Each is this route's own local minimum, with the reactants or the products side by side, and their lowest form can lie well under it. Against 10 measured activation energies of H₂'s reaction with dangling bonds and of the H's loss, with zero-point terms, HSE06 was 0.35 eV off on average (16% of their size). That missed our marks, but beat predicting no change between like cases. The others' mean misses were: HISS 0.36 eV (17%), r²SCAN 0.39 eV (18%). At the Si and Ge of a channel, its barriers counted from H₂ in the gas were on average 0.33 eV too low (21%), and its energies to free an H atom 0.48 eV too high (18%). Some of the measured barriers count from H₂ dissolved in the oxide, which could move that first error by 0.1 eV (6%) either way. Those are all in Si, SiGe, SiC or SiO₂, and no other material's, passivant's or step's energy was checked."}, {"for": ["H₂"], "about": "Plane-wave PAW DFT, with waves that fade out about a cutoff of 510 eV and end at 561, the one k-point (¼, ¼, ¼) and 0.01 eV of Gaussian smearing. A learned potential proposed each route, and r²SCAN and HSE06 each relaxed its ends and its elastic band, unless a member's note says otherwise. The other hybrids are single points on HSE06's path, and the other functionals on r²SCAN's. Each member has its own lowest route, so the partner atoms can differ, as well as what the series changes. A route has a start and an end. Each is this route's own local minimum, with the reactants or the products side by side, and their lowest form can lie well under it. A site alone was relaxed once from the clean stack's structure, with no search for lower forms. Against 10 measured activation energies of H₂'s reaction with dangling bonds and of the H's loss, with zero-point terms, HSE06 was 0.35 eV off on average (16% of their size). That missed our marks, but beat predicting no change between like cases. The others' mean misses were: HISS 0.36 eV (17%), r²SCAN 0.39 eV (18%). At the Si and Ge of a channel, its barriers counted from H₂ in the gas were on average 0.33 eV too low (21%), and its energies to free an H atom 0.48 eV too high (18%). Some of the measured barriers count from H₂ dissolved in the oxide, which could move that first error by 0.1 eV (6%) either way. Those are all in Si, SiGe, SiC or SiO₂, and no other material's, passivant's or step's energy was checked."}], "members": [{"member": "H that leaves", "note": "The step is Si–H–Si → Si–Si + H on a nearby anion, in a cell of charge +1. In r²SCAN another route's end, with the products placed otherwise, lies 0.16 eV under this one's, so the barrier from there is that much higher.", "HSE06": 1.39, "HISS": 1.56, "r²SCAN": 1.4}, {"member": "H₂", "note": "The step is Si–Si + H₂ → Si–H + H–Si.", "HSE06": 1.05, "HISS": 1.15, "r²SCAN": 0.99, "r²SCAN+rVV10": 0.99, "RPBE": 0.98}], "agreement": {"margin": 0.05, "all methods": {"on_each_member's_sign": {"agree": 2, "disagree": 0}, "on_each_pair's_order": {"agree": 1, "disagree": 0}}, "HISS against HSE06": {"on_each_member's_sign": {"agree": 2, "disagree": 0}, "on_each_pair's_order": {"agree": 1, "disagree": 0}, "mean_difference": 0.135, "mean_absolute_difference_as_percent_of_the_mean_size": 11.1, "mean_absolute_difference_in_changes_between_members_as_percent_of_their_mean_size": 20.6}, "r²SCAN against HSE06": {"on_each_member's_sign": {"agree": 2, "disagree": 0}, "on_each_pair's_order": {"agree": 1, "disagree": 0}, "mean_difference": -0.025, "mean_absolute_difference_as_percent_of_the_mean_size": 2.9, "mean_absolute_difference_in_changes_between_members_as_percent_of_their_mean_size": 20.6}}}, {"quantity": "the reverse barrier, in eV", "methods_and_checks": [{"for": ["H that leaves"], "about": "Plane-wave PAW DFT, with waves that fade out about a cutoff of 510 eV and end at 561, the one k-point (¼, ¼, ¼) and 0.01 eV of Gaussian smearing. A learned potential proposed each route, and r²SCAN and HSE06 each relaxed its ends and its elastic band, unless a member's note says otherwise. The other hybrids are single points on HSE06's path, and the other functionals on r²SCAN's. Each member has its own lowest route, so the partner atoms can differ, as well as what the series changes. A route has a start and an end. Each is this route's own local minimum, with the reactants or the products side by side, and their lowest form can lie well under it. Against 10 measured activation energies of H₂'s reaction with dangling bonds and of the H's loss, with zero-point terms, HSE06 was 0.35 eV off on average (16% of their size). That missed our marks, but beat predicting no change between like cases. The others' mean misses were: HISS 0.36 eV (17%), r²SCAN 0.39 eV (18%). At the Si and Ge of a channel, its barriers counted from H₂ in the gas were on average 0.33 eV too low (21%), and its energies to free an H atom 0.48 eV too high (18%). Some of the measured barriers count from H₂ dissolved in the oxide, which could move that first error by 0.1 eV (6%) either way. Those are all in Si, SiGe, SiC or SiO₂, and no other material's, passivant's or step's energy was checked."}, {"for": ["H₂"], "about": "Plane-wave PAW DFT, with waves that fade out about a cutoff of 510 eV and end at 561, the one k-point (¼, ¼, ¼) and 0.01 eV of Gaussian smearing. A learned potential proposed each route, and r²SCAN and HSE06 each relaxed its ends and its elastic band, unless a member's note says otherwise. The other hybrids are single points on HSE06's path, and the other functionals on r²SCAN's. Each member has its own lowest route, so the partner atoms can differ, as well as what the series changes. A route has a start and an end. Each is this route's own local minimum, with the reactants or the products side by side, and their lowest form can lie well under it. A site alone was relaxed once from the clean stack's structure, with no search for lower forms. Against 10 measured activation energies of H₂'s reaction with dangling bonds and of the H's loss, with zero-point terms, HSE06 was 0.35 eV off on average (16% of their size). That missed our marks, but beat predicting no change between like cases. The others' mean misses were: HISS 0.36 eV (17%), r²SCAN 0.39 eV (18%). At the Si and Ge of a channel, its barriers counted from H₂ in the gas were on average 0.33 eV too low (21%), and its energies to free an H atom 0.48 eV too high (18%). Some of the measured barriers count from H₂ dissolved in the oxide, which could move that first error by 0.1 eV (6%) either way. Those are all in Si, SiGe, SiC or SiO₂, and no other material's, passivant's or step's energy was checked."}], "members": [{"member": "H that leaves", "note": "The step is Si–H–Si → Si–Si + H on a nearby anion, in a cell of charge +1. In r²SCAN another route's end, with the products placed otherwise, lies 0.16 eV under this one's, so the barrier from there is that much higher.", "HSE06": 0.84, "HISS": 0.92, "r²SCAN": 0.71}, {"member": "H₂", "note": "The step is Si–Si + H₂ → Si–H + H–Si.", "HSE06": 1.49, "HISS": 1.71, "r²SCAN": 1.44, "r²SCAN+rVV10": 1.42, "RPBE": 1.28}], "agreement": {"margin": 0.05, "all methods": {"on_each_member's_sign": {"agree": 2, "disagree": 0}, "on_each_pair's_order": {"agree": 1, "disagree": 0}}, "HISS against HSE06": {"on_each_member's_sign": {"agree": 2, "disagree": 0}, "on_each_pair's_order": {"agree": 1, "disagree": 0}, "mean_difference": 0.15, "mean_absolute_difference_as_percent_of_the_mean_size": 12.9, "mean_absolute_difference_in_changes_between_members_as_percent_of_their_mean_size": 21.5}, "r²SCAN against HSE06": {"on_each_member's_sign": {"agree": 2, "disagree": 0}, "on_each_pair's_order": {"agree": 1, "disagree": 0}, "mean_difference": -0.09, "mean_absolute_difference_as_percent_of_the_mean_size": 7.7, "mean_absolute_difference_in_changes_between_members_as_percent_of_their_mean_size": 12.3}}}, {"quantity": "the reaction energy, in eV", "methods_and_checks": [{"for": ["H that leaves"], "about": "Plane-wave PAW DFT, with waves that fade out about a cutoff of 510 eV and end at 561, the one k-point (¼, ¼, ¼) and 0.01 eV of Gaussian smearing. A learned potential proposed each route, and r²SCAN and HSE06 each relaxed its ends and its elastic band, unless a member's note says otherwise. The other hybrids are single points on HSE06's path, and the other functionals on r²SCAN's. Each member has its own lowest route, so the partner atoms can differ, as well as what the series changes. A route has a start and an end. Each is this route's own local minimum, with the reactants or the products side by side, and their lowest form can lie well under it. Against 10 measured activation energies of H₂'s reaction with dangling bonds and of the H's loss, with zero-point terms, HSE06 was 0.35 eV off on average (16% of their size). That missed our marks, but beat predicting no change between like cases. The others' mean misses were: HISS 0.36 eV (17%), r²SCAN 0.39 eV (18%). At the Si and Ge of a channel, its barriers counted from H₂ in the gas were on average 0.33 eV too low (21%), and its energies to free an H atom 0.48 eV too high (18%). Some of the measured barriers count from H₂ dissolved in the oxide, which could move that first error by 0.1 eV (6%) either way. Those are all in Si, SiGe, SiC or SiO₂, and no other material's, passivant's or step's energy was checked."}, {"for": ["H₂"], "about": "Plane-wave PAW DFT, with waves that fade out about a cutoff of 510 eV and end at 561, the one k-point (¼, ¼, ¼) and 0.01 eV of Gaussian smearing. A learned potential proposed each route, and r²SCAN and HSE06 each relaxed its ends and its elastic band, unless a member's note says otherwise. The other hybrids are single points on HSE06's path, and the other functionals on r²SCAN's. Each member has its own lowest route, so the partner atoms can differ, as well as what the series changes. A route has a start and an end. Each is this route's own local minimum, with the reactants or the products side by side, and their lowest form can lie well under it. A site alone was relaxed once from the clean stack's structure, with no search for lower forms. Against 10 measured activation energies of H₂'s reaction with dangling bonds and of the H's loss, with zero-point terms, HSE06 was 0.35 eV off on average (16% of their size). That missed our marks, but beat predicting no change between like cases. The others' mean misses were: HISS 0.36 eV (17%), r²SCAN 0.39 eV (18%). At the Si and Ge of a channel, its barriers counted from H₂ in the gas were on average 0.33 eV too low (21%), and its energies to free an H atom 0.48 eV too high (18%). Some of the measured barriers count from H₂ dissolved in the oxide, which could move that first error by 0.1 eV (6%) either way. Those are all in Si, SiGe, SiC or SiO₂, and no other material's, passivant's or step's energy was checked."}], "members": [{"member": "H that leaves", "note": "The step is Si–H–Si → Si–Si + H on a nearby anion, in a cell of charge +1. In r²SCAN another route's end, with the products placed otherwise, lies 0.16 eV under this one's, so the barrier from there is that much higher.", "HSE06": 0.56, "HISS": 0.64, "r²SCAN": 0.69}, {"member": "H₂", "note": "The step is Si–Si + H₂ → Si–H + H–Si.", "HSE06": -0.44, "HISS": -0.56, "r²SCAN": -0.45, "r²SCAN+rVV10": -0.43, "RPBE": -0.3}], "agreement": {"margin": 0.05, "all methods": {"on_each_member's_sign": {"agree": 2, "disagree": 0}, "on_each_pair's_order": {"agree": 1, "disagree": 0}}, "HISS against HSE06": {"on_each_member's_sign": {"agree": 2, "disagree": 0}, "on_each_pair's_order": {"agree": 1, "disagree": 0}, "mean_difference": -0.02, "mean_absolute_difference_as_percent_of_the_mean_size": 20.0, "mean_absolute_difference_in_changes_between_members_as_percent_of_their_mean_size": 20.0}, "r²SCAN against HSE06": {"on_each_member's_sign": {"agree": 2, "disagree": 0}, "on_each_pair's_order": {"agree": 1, "disagree": 0}, "mean_difference": 0.06, "mean_absolute_difference_as_percent_of_the_mean_size": 14.0, "mean_absolute_difference_in_changes_between_members_as_percent_of_their_mean_size": 14.0}}}]}